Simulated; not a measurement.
{"formula": "CuAuIn2S4", "space_group": "Fmm2", "property": "piezoelectric response", "method": {"name": "r²SCAN, from the Berry phases and stresses of strained cells, the Born charges and the vibrations at Γ, at 0 K", "program": "dft", "known_error": "In our tests of r²SCAN on three crystals like wurtzite, d₃₃ was 2 to 20% from the measured one, and a soft crystal's coefficients, or those whose electrons' and atoms' parts largely cancel, can be much further off."}, "notes": ["The coefficients are the independent ones of one domain, in Voigt's notation, with x along a and y in the plane of a and b. e is for a held strain, and d for a free crystal. Both change sign in the inverted crystal.", "The values leave out spin–orbit coupling.", "The remaining notes are on the crystal's structure and ground state.", "r²SCAN puts Cu's and Ag's filled d levels too high, so such a compound's gap is typically 0.6 to 1.1 eV too narrow, and can close."], "structure": {"cell": {"a": 7.994, "b": 7.987, "c": 11.441}, "sites": [["Cu", "4a", 0, 0, 0], ["Au", "4a", 0, 0, 0.4008], ["In", "8b", 0.25, 0.25, 0.2263], ["S", "8c", 0, 0.2469, 0.0972], ["S", "8d", 0.2151, 0, 0.8612]], "relaxed_in": "r²SCAN", "starting_structure": "a calculated one from the Alexandria database"}, "values": {"largest_longitudinal_e_C_per_m2": 0.58, "largest_longitudinal_d_pC_per_N": 8.4, "largest_shear_d_pC_per_N": 14.6, "size_of_hydrostatic_d_pC_per_N": 8.1, "largest_longitudinal_g_mV_m_per_N": 83.4, "largest_thickness_coupling_k2_percent": 4.6, "largest_shear_thickness_coupling_k2_percent": 3.7, "largest_clamped_film_e31f_C_per_m2": 0.26, "largest_harvesting_figure_GPa": 0.66, "e_C_per_m2": {"e15": -0.3, "e24": 0.05, "e31": -0.45, "e32": -0.29, "e33": -0.54}, "d_pC_per_N": {"d15": -14.6, "d24": 1.7, "d31": -0.8, "d32": 0.5, "d33": -7.7}, "elastic_constants_GPa": {"C11": 133, "C12": 25.8, "C13": 46.2, "C22": 75.0, "C23": 39.5, "C33": 67.8, "C44": 27.2, "C55": 20.7, "C66": 7.2}}, "ground_state": {"method": "r²SCAN", "program": "dft", "energy_above_hull_meV_per_atom": 51, "magnetic_order": "none"}, "notes_on_the_results": {"notes": ["The longitudinal e is largest in size along (x, y, z) = (0.56, 0.00, 0.83), at −0.58 C/m². Of that, +0.29 comes from the electrons with the atoms held, and −0.87 from the atoms' shifts.", "A plate's most nearly longitudinal thickness vibration has a coupling k² of up to 4.6%, with the plate's normal along c. Along it, the static permittivity with the cell held is 10.2, and the stiffness against stretching is 68 GPa. A shear thickness vibration's k² is up to 3.7%, with the normal along a. Its motion is along (x, y, z) = (0.00, 0.00, 1.00), with an e of 0.30 C/m² in size and a stiffness at zero field of 20.7 GPa. The static permittivity along that normal is 12.8.", "In a film that its substrate holds in the plane, the transverse coefficient e₃₁,f, which is the charge on its faces for a stretch in the plane, is up to 0.26 C/m² in size, with the film's normal along (x, y, z) = (0.00, 0.78, 0.63). With that normal, e₃₁,f is −0.26 C/m² for a stretch along (x, y, z) = (0.00, −0.63, 0.78), against −0.16 for one across that. Of the −0.26, +0.54 comes from the electrons with the atoms held, and −0.80 from the atoms' shifts, to which the vibration at 263 cm⁻¹ (84% S and 15% In, by kinetic energy) gives −0.45. The harvesting figure e₃₁,f²/ε is up to 0.66 GPa, with the normal along (x, y, z) = (0.00, 0.77, 0.63), where the film's relative permittivity is 11.4.", "In size, the largest longitudinal d is 8.4 pC/N, along (x, y, z) = (0.58, 0.00, 0.82). The largest voltage coefficient g of a plate with electrodes on its faces, which is d over the free crystal's permittivity, both along its normal, is 83.4 mV m/N, along (x, y, z) = (0.43, 0.00, 0.90). The largest shear coefficient of any cut is 14.6 pC/N in size, with the field along a, and the shear in a plane that contains the field. The hydrostatic coefficient, which is the polarisation that an equal pressure on all sides gives, is 8.1 pC/N in size. For a field along the polar axis, in whichever sense gives the larger result, the least of the three principal strain coefficients is −0.5 pC/N. That is no further from zero than its error of 0.8 pC/N, so its sign isn't settled."]}, "run_times": {"this_property": ["r²SCAN DFPT Γ-point phonons, permittivity and Born charges with their ground state (8 atoms, 128 k-points, 432-point k-mesh for the density and further k-points of its own for the field's response): 2.1 min on 16 vCPUs (Intel Xeon).", "r²SCAN single point with Berry-phase polarisation (8 atoms, 8×8×8 k-mesh): 25 s on 4 vCPUs (AMD EPYC).", "r²SCAN single point with Berry-phase polarisation, 6 runs (8 atoms, 8×8×8 k-mesh): 14 to 22 s each on 16 vCPUs (Intel Xeon), summing to 1.8 min.", "Together these used 64 vCPU-minutes."]}}